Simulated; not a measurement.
{"formula": "Pd3Bi", "space_group": "Pmma", "property": "surface energy and work function", "of": {"face": "(0 1 0)", "termination": "half a plane of PdBi, with 2 Pd at 1.45 Å beneath it as cut"}, "method": {"name": "r²SCAN on a slab", "program": "dft", "known_error": "In our r²SCAN tests, work functions were 0.2 eV too low on average and up to 0.7 (37 faces of 16 crystals), and five elements' mean surface energies within 21% of measurement; compounds' are untested."}, "notes": ["The surface stress is rough: in our test on one face of a metal, it went from 0.8 to 1.9 N/m with the mesh and the thickness.", "The cut leaves half of one plane on each side, and a face that ends in a whole plane can have very different values.", "The cut breaks 29.4 Pd–Bi (2.89 to 2.97 Å) and 25.2 Pd–Pd (2.85 to 2.96 Å) bonds per nm², for the two new faces together.", "The slab is bare and stoichiometric. A learned potential (PET-OMat) chose its cut and starting positions, from which r²SCAN relaxed it. A reconstruction may have been missed, and no other thickness was tried.", "The values leave out spin–orbit coupling."], "structure": {"cell": {"a": 9.483, "b": 5.802, "c": 5.023}, "sites": [["Pd", "2a", 0, 0, 0], ["Pd", "2f", 0.25, 0.5, 0.356], ["Pd", "4h", 0, 0.2495, 0.5], ["Pd", "4k", 0.25, 0.2497, 0.843], ["Bi", "2b", 0, 0.5, 0], ["Bi", "2e", 0.25, 0, 0.3537]], "relaxed_in": "r²SCAN", "starting_structure": "a calculated one from the Materials Project", "slab": {"atoms": 32, "thickness_A": 11.6, "surface_cell": {"a": 5.02, "b": 9.48, "gamma": 90.0}}}, "values": {"surface_energy_J_per_m2": 1.22, "work_function_eV": 4.37, "tensile_surface_stress_averaged_over_directions_N_per_m": 1.6, "outer_atoms_move_out_from_slab_middle_A": {"Pd": -0.3, "Bi": -0.17}}, "ground_state": {"method": "r²SCAN", "program": "dft", "energy_above_hull_meV_per_atom": 0, "magnetic_order": "none"}, "notes_on_the_results": {"notes": ["Another cut of this face gives 1.14 J/m², as the mean of its two sides.", "Another cut of this face gives 1.17 J/m², as the mean of its two sides."]}, "run_times": {"this_property": ["The learned potential PET-OMat, first guess at the structure, which DFT may not use (16 atoms): 10 s on 4 vCPUs (AMD EPYC).", "The learned potential PET-OMat, screening and relaxations of candidate slabs, 3 runs (at most 112 atoms): from 54 s (1 face) to 5.0 min (13 faces) on 16 vCPUs (AMD EPYC), summing to 7.3 min.", "r²SCAN relaxation in a fixed cell, 2 runs (cell with vacuum, 4 steps): 82 s (48 atoms, 28 k-points) and 94 s (32 atoms, 56 k-points) on 16 vCPUs (AMD EPYC).", "r²SCAN single point, 4 runs: from 86 s (16 atoms, 770 k-points) to 4.9 min (32 atoms, 110 k-points, cell with vacuum) on 4 vCPUs, summing to 12 min.", "r²SCAN relaxation in a fixed cell, 4 runs (cell with vacuum, 4 steps): from 57 s (32 atoms, 32 k-points) to 3.0 min (96 atoms, 14 k-points) on 16 vCPUs (AMD EPYC), summing to 6.5 min.", "r²SCAN single point, 6 runs: from 31 s (16 atoms, 792 k-points) to 3.8 min (96 atoms, 30 k-points, cell with vacuum) on 16 vCPUs (AMD EPYC), summing to 8.5 min.", "Together these used 7.6 vCPU-hours.", "These runs were for 6 cuts of its faces together."]}}